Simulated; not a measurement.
{"formula": "AgSbSCl2", "space_group": "Cmcm", "property": "relaxed structure and formation energy", "method": {"name": "r²SCAN+rVV10", "program": "dft", "known_error": "On layered crystals in our tests, it missed measured formation enthalpies by 0.08 eV per atom and volumes by 1.9% on average. Its competing phases and elements may have used any of our builds. Put on one zero, their energies agreed within 0.13 meV per atom in nine of ten, but about one magnetic run in fifty ended in another state."}, "notes": ["A learned potential took the relaxation's first steps, and DFT finished it. No distortion of lower symmetry was looked for, except any that an order of spins or orbitals brings, so the crystal may be unstable against one.", "The values with spin–orbit coupling rest on a further run, with no atom moved. All the others leave it out.", "The hull is built from a list of measured and predicted phases of these elements, in the same method. Most of those were relaxed by a learned potential and then loosely by DFT, which in a few left the potential's cell as it was.", "In our tests the cohesive energies of 22 transition metals missed by 0.4 eV per atom on average, and a compound carries its elements' errors in proportion.", "Our list of phases has no other structure of this formula, so none was compared.", "r²SCAN+rVV10 puts Cu's and Ag's filled d levels too high, so such a compound's gap is typically 1 to 2 eV too narrow, and can close."], "values": {"formation_energy_eV_per_atom": -0.677, "energy_above_hull_meV_per_atom": 18, "cohesive_energy_eV_per_atom": 3.01, "band_gap_eV": 1.03, "gap_is_direct": true, "least_direct_gap_eV": 1.03, "density_g_per_cm3": 4.72, "volume_Å3_per_atom": 23.41, "magnetic_order": "none", "formation_energy_with_spin_orbit_eV_per_atom": -0.669, "band_gap_with_spin_orbit_eV": 0.99, "least_direct_gap_with_spin_orbit_eV": 0.99, "dimensions_of_bonding": 2, "is_polar": false, "nearest_neighbours_Å": {"Ag–S": 2.45, "Sb–S": 2.57, "Sb–Cl": 2.72}, "neighbours": {"Ag": "2 S at 2.45 Å (180° apart) and 4 Cl at 2.94 Å [AgS₂Cl₄ octahedron, uneven bonds, angles 79 to 101°]", "Sb": "2 S at 2.57 Å and 6 Cl (2 at 2.72 and 4 at 3.25 Å)", "S": "2 Ag at 2.45 Å and 2 Sb at 2.57 Å", "Cl": "3 Sb (1 at 2.72 and 2 at 3.25 Å) and 2 Ag at 2.94 Å"}, "shortest_distances_of_other_pairs_Å": {"Ag–Ag": 3.88, "Sb–Sb": 3.88}, "lowest_mixture_of_other_formulas": [{"formula": "Ag2Sb2S3Cl2", "space_group": "P-1", "share_of_atoms": 0.6, "formation_energy_eV_per_atom": -0.52, "structure_is_by_analogy": true}, {"formula": "SbCl3", "space_group": "Pnma", "share_of_atoms": 0.267, "formation_energy_eV_per_atom": -1.099, "structure_is_from": "the Materials Project"}, {"formula": "AgCl", "space_group": "Fm-3m", "share_of_atoms": 0.133, "formation_energy_eV_per_atom": -0.673, "structure_is_from": "the Materials Project"}], "energy_above_that_mixture_meV_per_atom": 18}, "structure": {"cell": {"a": 3.884, "b": 13.922, "c": 8.662}, "sites": [["Ag", "4a", 0, 0, 0], ["Sb", "4c", 0, 0.2976, 0.25], ["S", "4c", 0, 0.9184, 0.25], ["Cl", "8f", 0, 0.3452, 0.5543]], "relaxed_in": "r²SCAN+rVV10", "before_relaxation": {"source": "a calculated one from the Alexandria database", "space_group": "Cmcm", "cell": {"a": 3.973, "b": 14.391, "c": 8.62}, "sites": [["Ag", "4a", 0, 0, 0], ["Sb", "4c", 0, 0.2984, 0.25], ["S", "4c", 0, 0.9164, 0.25], ["Cl", "8f", 0, 0.3429, 0.5551]]}}, "notes_on_the_results": {"notes": ["Through its 2 S and 4 Cl, Ag shares edges with 2 Ag and 6 Sb, and corners with 2 Ag (Ag–S–Ag 125°) and 4 Sb. Through its 2 S and 6 Cl, Sb shares faces with 2 Sb, edges with 6 Ag and 4 Sb, and corners with 4 Ag.", "The strongest bonds, judged by their lengths, form layers, and the shortest contact between those is Sb–Cl at 3.25 Å.", "The formation energy is relative to fcc Ag, rhombohedral Sb, orthorhombic S₈ and Cl₂ molecules.", "No lower state came from starting with parallel or opposed spins.", "The band gap is direct, at the zone-boundary point k = (0, 1, 0). Here k is in the reciprocal axes of the conventional cell."]}, "run_times": {"relaxation_and_ground_state": ["The learned potential PET-MAD, first guess at the structure, which DFT may not use (10 atoms): 11 s on 4 vCPUs (AMD EPYC).", "r²SCAN+rVV10 single point, 4 runs (10 atoms): from 7 s (45 k-points) to 15 s (40 k-points, spin-polarised) on 4 vCPUs (Intel Xeon), summing to 44 s.", "r²SCAN+rVV10 relaxation, 2 runs (10 atoms): 7 s (192 k-points, 2 steps) and 10 s (80 k-points, 8 steps) on 16 vCPUs (Intel Xeon).", "r²SCAN+rVV10 single point with band energies (10 atoms, 40 k-points, bands at 86 k-points): 6 s on 16 vCPUs (Intel Xeon).", "r²SCAN+rVV10 single point with band energies, 2 runs (10 atoms, 40 k-points): 9 s (bands at 7 k-points) and 12 s (bands at 25 k-points) on 4 vCPUs (Intel Xeon).", "r²SCAN+rVV10+SOC single point with band energies (10 atoms, 45 k-points, bands at 11 k-points): 12 s on 16 vCPUs (Intel Xeon).", "Together these used 14 vCPU-minutes."]}}